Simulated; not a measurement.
{"formula": "Au3VSe4", "space_group": "P-43m", "property": "refractive index and optical absorption", "method": {"name": "r²SCAN+rVV10 by independent particles, moved to HSE06's gap, without excitons, local fields, phonons or spin–orbit coupling", "program": "dft", "known_error": "In our tests on 54 crystals with direct gaps over 1.2 eV, it missed the refractive index measured below the gap by 3% on average, while Abbe numbers were about a quarter too high, and absorption near the edge was often only half the measured."}, "notes": ["If p, d or f levels of Au form a band edge, spin–orbit coupling mixes them, which can brighten a weak or forbidden transition, though not one that parity forbids.", "The onsets share the error of HSE06's gap. We have no test on such crystals, and in our tests on other compounds of early transition metals HSE06 was usually wider than the measured gap, mostly an edge of absorption, by 0.4 to 1.0 eV.", "Coordinates of k are in the reciprocal axes of the conventional cell."], "caution": "Some of these results are doubtful; see the notes after them.", "structure": {"cell": {"a": 5.952}, "sites": [["Au", "3c", 0, 0.5, 0.5], ["V", "1b", 0.5, 0.5, 0.5], ["Se", "4e", 0.2642, 0.2642, 0.2642]], "relaxed_in": "r²SCAN+rVV10", "starting_structure": "a calculated one from the Alexandria database"}, "values": {"refractive_index_at_long_wavelengths": 3.06, "electronic_permittivity": 9.36, "refractive_index_at_589_nm": 4.74, "abbe_number": null, "onset_of_direct_absorption_at_1_per_μm_eV": 1.73, "onset_above_band_gap_eV": 0.34, "onset_of_direct_absorption_at_10_per_μm_eV": 2.11, "direct_absorption_at_589_nm_per_μm": 9.3, "efficiency_of_an_ideal_solar_cell_0.5_μm_thick_by_direct_absorption_percent": 21.8}, "ground_state": {"method": "r²SCAN+rVV10", "program": "dft", "energy_above_hull_meV_per_atom": 159, "magnetic_order": "none"}, "notes_on_the_results": {"notes": ["Every transition is moved up by 0.65 eV, which makes the least direct gap 1.59 eV, as in HSE06. The band gap in HSE06 is 1.39 eV, and without phonons nothing is absorbed between the two.", "The transition across r²SCAN+rVV10's least direct gap, at a point near k = (0.5, 0.5, 0.28), is forbidden or nearly so: its Kane energy 2|p|²/m is under 0.01 eV. The first transition at that point whose mean Kane energy is 1 eV or more lies 2.09 eV higher.", "Up to 9 eV, the mean ε₂, smoothed by 0.1 eV, has 7 peaks, of which the lowest in energy and the most prominent are 18 at 2.3 eV, 12 at 2.8 eV, 11 at 3.9 eV and 6.7 at 8.4 eV.", "Light of 589 nm lies above the direct gap, so the index there is the real part of a complex one, which we haven't tested and which can change fast with the wavelength. The index doesn't rise from 656 nm to 486, where it is 3.95 and 2.59, so it has no Abbe number.", "Sunlight (AM1.5G) offers 33.4 mA/cm² above the band gap of 1.39 eV, of which a film 500 nm thick on a mirror, with no reflection at its front, absorbs 21.9 by direct transitions. With only the radiative loss of a perfect absorber with that gap, a film's efficiency would be 21.8%.", "The remaining notes are on the crystal's structure and ground state.", "At its size, the gap in r²SCAN+rVV10 is typically 20 to 40% too narrow, by our tests, and can be under half the real one."]}, "run_times": {"this_property": ["HSE06 single point with band energies (8 atoms, 5×5×5 k-mesh, bands at 5 k-points): 39 s on 16 vCPUs (AMD EPYC).", "r²SCAN+rVV10 single point with independent-particle optics (8 atoms, 256 k-points, 111 bands, k·p interpolation between the k-points): 38 s on 4 vCPUs (AMD EPYC).", "r²SCAN+rVV10 single point with independent-particle optics (8 atoms, 256 k-points, 1 k-point for the optics, 18 empty bands): 26 s on 4 vCPUs (AMD EPYC).", "Together these used 15 vCPU-minutes."]}}